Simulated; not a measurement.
{"formula": "VO(HPO4)·4H2O", "space_group": "P-1", "property": "orbital make-up of the electronic states", "method": {"name": "r²SCAN+U+rVV10 (U = 1 eV on V), with Löwdin's projections of the states", "program": "our DFT code", "known_error": "In our tests on eleven compounds of Cr to Ni, VASP's U, which acts on other orbitals than our DFT code's, gave the d states 1 to 9 points more of the valence edge, in one made the lowest empty state another band's, and moved the d states' centre up by up to 0.4 eV and the anion's p down by up to 0.6 in the five where those were compared, while another choice of orbitals often changes a share by 10 to 60% of itself."}, "notes": ["Our DFT code projects the states on free atoms' orbitals, made orthogonal by Löwdin's method, and our own script averages over energy, so counts and shares are approximate.", "A shell's centre is the mean energy of the middle 80% of its filled states, over all its element's atoms, and its marks are the means around their 10% and 90% points. Its count includes its share of the bonds, so a formally empty shell has one too.", "What a shell has below the lowest energy that is counted, as in the 2s bands of N, O and F, is left out, so its count can be short.", "Energies are from the valence-band top, and states are counted down to −12 eV. A shell may have gaps between its marks, so its centre is a mean and needn't be a level. Weight in a distant band can pull a mark far out, and the centre too.", "The U lowers the filled states of the shell that it acts on and raises the empty ones, so these figures depend on its size.", "The shares of the highest filled and the lowest empty state are means over any states that are degenerate with them. Those within 0.3 eV can differ, since a flatter band nearby can outweigh that state.", "The rest of the states lies in shells that aren't named, such as most elements' outer s, or in no orbital, as between the atoms. Most metals' empty p shells aren't projected on, so their neighbours' counts and shares take in part of that weight.", "The remaining notes are on the crystal's structure and ground state.", "r²SCAN+U+rVV10 can choose the wrong magnetic order, or give one to a crystal that really has none.", "A U can give moments to a compound with one d electron that really has none, as it does the metal SrVO₃, and VO₂, whose ions really pair."], "caution": "The crystal's structure or ground state is in some doubt; see the notes after the results.", "values": {"filled_shells": {"V 3d": {"electrons_per_atom": 3.0, "centre_eV": -3.25, "lower_mark_eV": -6.6, "upper_mark_eV": -0.1}, "H 1s": {"electrons_per_atom": 0.4, "centre_eV": -8.38, "lower_mark_eV": -9.5, "upper_mark_eV": -5.6}, "P 3p": {"electrons_per_atom": 1.1, "centre_eV": -6.76, "lower_mark_eV": -9.0, "upper_mark_eV": -4.2}, "O 2p": {"electrons_per_atom": 5.0, "centre_eV": -4.75, "lower_mark_eV": -8.7, "upper_mark_eV": -2.5}}, "shares_within_0.3_eV_of_the_valence_band_top_percent": {"V 3d": 75, "O 2p": 22, "P 3p": 1, "the rest": 2}, "shares_within_0.3_eV_of_the_conduction_band_bottom_percent": {"V 3d": 70, "O 2p": 26, "H 1s": 1, "the rest": 4}, "shares_of_the_highest_filled_state_percent": {"V 3d": 71, "O 2p": 27, "the rest": 1}, "shares_of_the_lowest_empty_state_percent": {"V 3d": 70, "O 2p": 25, "H 1s": 1, "the rest": 4}, "other_spins_edge_below_the_valence_band_top_eV": 1.7, "other_spins_edge_above_the_conduction_band_bottom_eV": 0.75, "top_and_bottom_have_opposite_spins": false}, "structure": {"cell": {"a": 6.358, "b": 8.758, "c": 13.158, "alpha": 91.15, "beta": 104.77, "gamma": 108.6}, "sites": [["V", "2i", 0.0627, 0.3788, 0.3085], ["V", "2i", 0.3439, 0.0053, 0.1979], ["H", "2i", 0.0192, 0.1374, 0.6257], ["H", "2i", 0.0234, 0.7383, 0.102], ["H", "2i", 0.1187, 0.8809, 0.5506], ["H", "2i", 0.178, 0.489, 0.539], ["H", "2i", 0.1355, -0.024, 0.9586], ["H", "2i", 0.2399, 0.2786, 0.0572], ["H", "2i", 0.1876, 0.6764, 0.2635], ["H", "2i", 0.2547, 0.4395, 1.0046], ["H", "2i", 0.2873, 0.8587, 0.4885], ["H", "2i", 0.2932, 0.3629, 0.5146], ["H", "2i", 0.2623, 0.7205, 0.1029], ["H", "2i", 0.2507, 0.6598, 0.9377], ["H", "2i", 0.3259, 0.6818, 0.3847], ["H", "2i", 0.3164, 0.3589, 0.7543], ["H", "2i", 0.3938, 0.0646, -0.0071], ["H", "2i", 0.3485, 0.1094, 0.5048], ["H", "2i", 0.4393, 0.2528, 0.4393], ["H", "2i", 0.4947, 0.6653, 0.0123], ["P", "2i", 0.1311, 1.0007, 0.7558], ["P", "2i", 0.4499, 0.6166, 0.7328], ["O", "2i", -0.0211, 0.3649, 0.1821], ["O", "2i", 0.0347, 0.8568, 0.6696], ["O", "2i", 0.0228, 0.0127, 0.1697], ["O", "2i", 0.1426, 0.157, 0.6952], ["O", "2i", 0.1712, 0.91, 0.4873], ["O", "2i", 0.1787, 0.4131, 0.4834], ["O", "2i", 0.2242, 0.322, 0.9891], ["O", "2i", 0.1805, 0.6262, 0.3295], ["O", "2i", 0.2201, 0.6087, 0.6559], ["O", "2i", 0.1836, 0.7611, 0.1493], ["O", "2i", 0.2706, -0.0003, 0.0203], ["O", "2i", 0.374, 0.0275, 0.8244], ["O", "2i", 0.331, 0.6438, 0.0087], ["O", "2i", 0.3865, 0.3802, 0.335], ["O", "2i", 0.4014, 0.0031, 0.3227], ["O", "2i", 0.4164, 0.4631, 0.7958], ["O", "2i", 0.4582, 0.2207, 0.5111], ["O", "2i", 0.4548, 0.2413, 0.181]], "relaxed_in": "r²SCAN+U+rVV10 (U = 1 eV on V)", "starting_structure": "a measured one from the Crystallography Open Database"}, "ground_state": {"method": "r²SCAN+U+rVV10", "program": "our DFT code", "energy_above_hull_meV_per_atom": 3, "magnetic_order": "ferromagnetic", "kind_of_order_is_decided_in_this_method": false}, "notes_on_the_results": {"notes": ["The remaining notes are on the crystal's structure and ground state.", "The magnetic order is undecided, since the lowest states are too close to rank with confidence.", "The electrons with a U may settle in several states, and this is the lowest that a search found in this cell."]}, "run_times": {"this_property": ["Our DFT code, r²SCAN+U+rVV10 single point with density of states (80 atoms, 45 k-points, 350-point k-mesh for the density of states, spin-polarised): 16 min on 16 vCPUs (AMD EPYC)."]}}